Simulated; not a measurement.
{"formula": "SrMg2SnGe", "space_group": "I4mm", "property": "Mössbauer parameters", "of": {"nucleus": "119Sn"}, "method": {"name": "r²SCAN", "program": "dft", "known_error": "In our tests its isomer shifts missed 27 measured ones by 0.12 mm/s on average, and its splittings were typically a quarter off, and too large for tin(II)."}, "notes": ["The parameters are for atoms at rest. Velocities are for the γ ray of 23.87 keV. The splitting has the sign of eQVzz, for the excited level's tabulated quadrupole moment Q of −132 mb (Stone, IAEA, INDC(NDS)-0833, 2021).", "The isomer shift is against CaSnO₃ or SnO₂, from the density at the nucleus by a straight line that is fitted to the measured shifts of 27 sites. How well it ranks similar crystals hasn't been tested.", "Spin–orbit coupling is left out, which can move the gradients at and beside Sn. In our tests it moved some heavy elements' by next to nothing, and Bi's in Bi₂Se₃ by over half."], "values": {"sites": {"Sn": {"isomer_shift_mm_per_s": 1.87, "quadrupole_splitting_mm_per_s": -1.43, "Vzz_1e21_V_per_m2": 17.2, "asymmetry": 0, "Vzz_axis": "along c (towards a neighbouring Ge)"}}}, "structure": {"cell": {"a": 4.65, "c": 11.895}, "sites": [["Sr", "2a", 0, 0, 0], ["Mg", "4b", 0, 0.5, 0.2437], ["Sn", "2a", 0, 0, 0.3884], ["Ge", "2a", 0, 0, 0.6188]], "relaxed_in": "r²SCAN", "starting_structure": "a calculated one from the Open Quantum Materials Database"}, "ground_state": {"method": "r²SCAN", "program": "dft", "energy_above_hull_meV_per_atom": 23, "magnetic_order": "none"}, "notes_on_the_results": {"notes": ["By Löwdin's projections, Sn's valence shell holds 1.48 s and 3.69 p electrons, of which the p orbital along the axis of Vzz holds 1.01 electrons, and the two across it 1.34 each on average. These counts move charge from anions to cations, so they compare only between sites with like neighbours, and to about 0.03 electron. In our tests such counts followed large changes of a gradient, but not always those of about 10%. In a few test crystals an s electron was worth about +3.6 mm/s of shift, and a p electron −0.4."]}, "run_times": {"this_property": ["r²SCAN single point with electric field gradients, 2 runs (5 atoms): 23 s (1,600 k-points) and 36 s (3,087 k-points) on 4 vCPUs (AMD EPYC).", "r²SCAN single point (5 atoms, 864 k-points): 20 s on 4 vCPUs (AMD EPYC).", "Together these used 5.3 vCPU-minutes."]}}